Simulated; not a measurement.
{"formula": "YB4", "space_group": "P4/mbm", "property": "relaxed structure and ground state", "method": {"name": "SCAN", "program": "VASP 6.6.1", "in_general": "The crystal is relaxed with density functional theory in VASP, a plane-wave PAW code, using SCAN, a meta-GGA functional, with spin. DFT starts from a learned potential's guess (PET-MAD or PET-OMat) where that lies near the starting structure, and from the starting structure too where the guess goes far. A few collinear magnetic orders are tried wherever a moment survives, and the relaxation keeps the starting symmetry unless such an order lowers it. All this is at 0 K, for perfectly ordered crystals, without zero-point energy, spin–orbit coupling, a Hubbard U or long-range dispersion forces. VASP gives the energies, forces and stresses, and our own optimiser moves the atoms and the cell, with the stress corrected for the finite cutoff."}, "values": {"volume_Å3_per_atom": 10.07, "density_g_per_cm3": 4.36, "formation_energy_eV_per_atom": -0.636, "band_gap_eV": 0.0, "magnetic_order": "none"}, "structure": {"cell": {"a": 7.084, "c": 4.015}, "sites": [["Y", "4g", 0.1817, 0.6817, 0], ["B", "4e", 0, 0, 0.2031], ["B", "4h", 0.4128, 0.9128, 0.5], ["B", "8j", 0.0384, 0.1758, 0.5]], "relaxed_in": "SCAN", "starting_structure": "a calculated one from the Materials Project", "before_relaxation": {"space_group": "P4/mbm", "cell": {"a": 7.104, "c": 4.019}, "sites": [["Y", "4g", 0.1823, 0.6823, 0], ["B", "4e", 0, 0, 0.203], ["B", "4h", 0.4128, 0.9128, 0.5], ["B", "8j", 0.0383, 0.1758, 0.5]]}}, "notes_on_the_results": {"notes": ["Relaxed YB₄: space group P4/mbm, 20 atoms in the primitive cell, 10.07 Å³ per atom, 4.36 g/cm³", "Neighbours: Y has 18 B at 2.72 to 3.06 Å and 5 Y (1 at 3.64 and 4 at 3.67 Å). B1 has 5 B (1 at 1.63 and 4 at 1.75 Å) and 4 Y at 2.72 Å. B2 has 3 B (2 at 1.71 and 1 at 1.75 Å) and 6 Y (4 at 2.85 and 2 at 3.06 Å). B3 has 5 B (1 at 1.71, 2 at 1.75 and 2 at 1.80 Å) and 4 Y (2 at 2.73 and 2 at 2.82 Å).", "Formation energy: −0.636 eV per atom, from hcp Y (space group P6_3/mmc, ferromagnetic in SCAN, unlike the real metal) and α-rhombohedral B (space group R-3m).", "Magnetism: no moments survive from a start with parallel spins.", "Band gap (SCAN): none, so it is a metal. Its electrons could fill whole bands, but these overlap the next by at least 0.83 eV. The density of states at the Fermi level, averaged over about 0.1 eV, is 0.10 per eV per atom."]}, "run_times": {"this_calculation": ["VASP, SCAN single point, 2 runs (20 atoms): 6.1 min (24 k-points, spin-polarised, light settings) and 7.5 min (216 k-points) on 4 vCPUs (AMD EPYC).", "The learned potential PET-OMat, finite-difference Hessian to precondition DFT's relaxation, 2 runs (20 atoms): 9 s each on 4 vCPUs (Intel Xeon).", "VASP, SCAN relaxation, 2 runs (20 atoms): 5.4 min (216 k-points, 3 steps) and 6.0 min (90 k-points, 4 steps) on 16 vCPUs.", "VASP, SCAN single point with band energies (20 atoms, 216 k-points, bands at 69 k-points): 5.1 min on 16 vCPUs (AMD EPYC).", "Together these used 5.3 vCPU-hours."]}}